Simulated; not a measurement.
{"formula": "Mn(NH3)2Cl2", "space_group": "C2/m", "property": "Bader charges", "method": {"name": "r²SCAN+U+rVV10 (U = 1.7 eV on Mn), with Bader's analysis of the density", "program": "our DFT code", "known_error": "In our tests on over 100 crystals, our DFT code's and VASP's mean charges of an element differed by 0.01 e in the median, and by about 0.3 e at most, in perchlorates, where our DFT code's match a calculation with all the electrons."}, "notes": ["A Bader charge is not an oxidation state: in a salt it's usually smaller, and in an alloy it also counts how the atoms share the space.", "Our own script averages the atoms' charges, and gives any maximum of the density on a bond between two like atoms of a non-metal or metalloid to those atoms.", "The remaining notes are on the crystal's structure and ground state.", "In our tests on oxides of divalent Mn or Ni, the gap in r²SCAN with a U was mostly too narrow, by up to 1.8 eV.", "r²SCAN+U+rVV10 can choose the wrong magnetic order, or give one to a crystal that really has none."], "structure": {"cell": {"a": 8.111, "b": 8.037, "c": 3.802, "beta": 90.69}, "sites": [["Mn", "2a", 0, 0, 0], ["N", "4i", 0.2697, 0, 0.0086], ["H", "4i", 0.3206, 0, 0.7656], ["H", "8j", 0.1822, 0.3986, 0.8651], ["Cl", "4h", 0, 0.2213, 0.5]], "relaxed_in": "r²SCAN+U+rVV10 (U = 1.7 eV on Mn)", "starting_structure": "a calculated one from the Materials Project"}, "values": {"mean_charges_e": {"Mn": 1.47, "N": -1.21, "H": 0.42, "Cl": -0.78}, "mean_basin_volumes_Å3": {"Mn": 11.2, "N": 15.6, "H": 3.6, "Cl": 30.0}}, "ground_state": {"method": "r²SCAN+U+rVV10", "program": "our DFT code", "energy_above_hull_meV_per_atom": 0, "magnetic_order": "antiferromagnetic"}, "notes_on_the_results": {"notes": ["The remaining notes are on the crystal's structure and ground state.", "The crystal's relaxation began in space group C2 with 11 atoms in the primitive cell, and ended within 0.03 Å of the higher symmetry of space group C2/m."]}, "run_times": {"this_property": ["Our DFT code, r²SCAN+U+rVV10 single point with Bader charges (22 atoms, 150 k-points, spin-polarised): 24 s on 16 vCPUs (Intel Xeon)."]}}